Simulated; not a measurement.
{"material": "amorphous Al₄₉La₃₄Ba₁₇ oxide", "family": "amorphous high-κ oxides", "design": {"base": "Al", "second": "Ba", "second_percent": 17, "third": "La", "third_percent": 34, "fourth": null, "fourth_percent": 0, "nitrogen": 0}, "nominal_atomic_percent": {"Al": 20.29, "Ba": 7.04, "La": 14.08, "O": 58.59}, "method": "One cell of this glass, which learned potentials quenched from the melt and DFT then relaxed. One cell's values scatter about the glass's. Springs kept the hot anions from pairing. So fast a quench leaves more disorder than a real glass has, and the composition may really crystallise or unmix. VASP then calculated the cells in r²SCAN+rVV10 at one k-point, without spin. A cell counts as relaxed if no force is over 0.15 eV/Å. A learned potential proposes how the ions follow a strain or a field, and directions in which it slides are pinned. That can leave one cell's modulus a fifth too high. The moduli are Voigt's averages, an upper bound. Neighbours are counted within 1.32 times the cation's usual distance to its three nearest anions, and their means are over the cations. The mean bond length averages each kind of bond's median. The formation energy is from the elements' crystals and molecules, whose runs had their own cutoff and k-meshes, with no correction. The electrons' responses are plain r²SCAN's. The spectrum is of independent electrons on a finer mesh, with the empty bands raised by HSE06's shift. Tauc's line is fitted where α is 30,000 to 200,000 per cm, and no gap is given where it ends well below the cells' lowest transitions. The index is at 633 nm, from ε∞ in a finite field, with that spectrum's dispersion.", "check_against_measurements": {"summary": "Against measurements on dense films and bulk glasses of oxides and oxynitrides, this method's mean error, and its root-mean-square error in a change, were: density 1% low and 5% (45 cases); Young's modulus 18% low and 21% (29 cases); index 1% high and 3% (34 cases); dielectric constant κ 3% low and 37% (76 cases); Tauc gap 13% low and 23% (31 cases, and 1 with no value). Over amorphous materials of all sorts, they were 1% high and 2% for 50 bond lengths, and 1% high and 13% for 53 coordination numbers. No formation energy or thermal conductivity was compared.", "properties": {"density": {"bar": "met", "least_change_taken_as_resolved": "12%"}, "Young's modulus": {"bar": "missed, with an error in a change of 21% (23% among films), against a bar of 11% and 64% for predicting no change", "least_change_taken_as_resolved": "26%"}, "refractive index": {"bar": "missed, with an error in a change of 4.1% among films, against a bar of 3.5% and 19% for predicting no change", "least_change_taken_as_resolved": "7%"}, "dielectric constant κ": {"bar": "missed, with an error in a change of 37% (45% among films), against a bar of 15% and 90% for predicting no change", "least_change_taken_as_resolved": "57%"}, "Tauc gap": {"bar": "missed, with an error in a change of 23%, against a bar of 9% and 39% for predicting no change", "least_change_taken_as_resolved": "26%"}, "mean bond length": {"bar": "missed, with an error in a change of 2.7% among films, against a bar of 2% and 22% for predicting no change", "least_change_taken_as_resolved": "4%"}, "mean coordination number": {"bar": "missed, with an error in a change of 13% (15% among films), against a bar of 10% and 69% for predicting no change", "least_change_taken_as_resolved": "17%"}}}, "known_limit": "In the comparison with measurements, five of nine films with much La or Zr had a calculated κ of 1.6 to 1.8 times the measured one, though two of LaLuO₃ had a third too little. So a rise in κ that comes from adding either may not be real.", "atoms_in_the_cell": {"Al": 20, "Ba": 7, "La": 14, "O": 58}, "density_g_per_cm3": 4.699, "youngs_modulus_gpa": 69.022, "mean_coordination": 5.488, "mean_bond_length_angstrom": 2.31, "formation_energy_ev_per_atom": -3.4, "static_dielectric_constant": 14.899, "refractive_index": 1.828, "tauc_gap_ev": 5.363, "bulk_modulus_gpa": 67.266, "shear_modulus_gpa": 25.968, "electronic_dielectric_constant": 3.264, "hse06_gap_between_levels_at_gamma_ev": 5.061, "failures": [], "structure_from_the_learned_potential": {"cubic_cell_side_angstrom": 11.584, "positions_angstrom": {"Al": [[8.287, 10.101, 0.42], [3.189, 8.801, 1.553], [1.549, 5.428, 6.361], [8.008, 2.471, 7.257], [10.213, 0.683, 1.099], [4.033, 9.992, 6.669], [7.738, 7.442, 4.891], [1.214, 1.477, 2.593], [5.959, 5.95, 3.338], [3.112, 6.624, 3.872], [9.853, 3.05, 2.865], [3.158, 0.163, 9.26], [4.862, 6.854, 6.189], [9.847, 9.255, 6.332], [5.972, 11.009, 10.41], [8.126, 4.384, 4.922], [10.519, 6.571, 5.228], [0.395, 1.557, 9.844], [5.577, 1.927, 8.588], [3.219, 11.201, 4.009]], "Ba": [[10.791, 4.167, 7.979], [0.495, 9.553, 3.368], [7.084, 0.206, 4.81], [3.749, 8.514, 9.852], [11.486, 1.212, 5.8], [3.056, 4.087, 8.88], [4.205, 3.165, 5.183]], "La": [[0.235, 10.125, 11.21], [4.383, 0.634, 1.341], [1.259, 8.532, 7.186], [1.128, 6.688, 10.802], [9.513, 7.858, 9.828], [6.876, 9.009, 7.684], [7.199, 2.979, 11.303], [10.545, 4.031, 11.503], [9.185, 0.306, 8.954], [6.728, 5.111, 8.103], [3.562, 4.321, 1.053], [9.302, 6.924, 1.871], [0.671, 5.069, 3.14], [6.176, 6.997, 0.027]], "O": [[8.099, 5.05, 0.091], [3.035, 10.415, 8.091], [7.222, 7.194, 3.236], [5.393, 5.611, 1.748], [1.616, 0.337, 10.071], [6.863, 11.181, 0.33], [2.023, 8.853, 0.207], [11.567, 2.646, 3.198], [0.702, 3.248, 10.051], [6.106, 9.416, 9.76], [8.463, 8.997, 5.253], [9.354, 10.139, 10.558], [6.603, 0.706, 9.372], [4.239, 11.291, 10.611], [4.754, 6.788, 4.409], [3.879, 1.552, 8.495], [8.772, 1.03, 6.671], [0.241, 0.297, 1.715], [10.635, 1.054, 10.962], [10.846, 7.891, 0.35], [10.641, 5.753, 9.994], [8.015, 8.344, 0.47], [6.506, 4.605, 4.321], [4.681, 5.365, 7.067], [5.698, 3.48, 9.504], [11.499, 5.184, 5.601], [8.501, 2.785, 8.958], [2.581, 2.136, 1.732], [10.584, 7.649, 6.593], [6.653, 7.094, 6.24], [10.974, 7.169, 3.638], [8.87, 6.039, 4.92], [3.056, 10.353, 2.435], [4.25, 8.248, 7.073], [10.062, 4.689, 2.251], [3.474, 5.921, 10.835], [0.415, 8.687, 9.328], [0.935, 5.022, 0.854], [11.261, 10.137, 5.827], [9.322, 2.159, 1.453], [9.125, 9.664, 7.875], [6.259, 2.358, 7.013], [4.672, 0.592, 3.785], [1.779, 0.652, 4.05], [8.872, 2.96, 4.252], [2.955, 10.07, 5.311], [5.65, 10.588, 6.501], [8.349, 4.092, 6.643], [7.34, 6.994, 9.19], [9.411, 10.789, 1.58], [2.156, 6.736, 5.34], [3.006, 4.927, 3.334], [5.273, 2.646, 0.804], [2.452, 7.632, 2.65], [1.444, 6.206, 7.951], [2.07, 3.782, 6.443], [4.714, 8.521, 0.786], [11.208, 1.364, 8.288]]}}, "structure_relaxed_by_dft": {"cubic_cell_side_angstrom": 11.562, "positions_angstrom": {"Al": [[8.264, 10.09, 0.436], [3.192, 8.789, 1.553], [1.547, 5.422, 6.357], [8.013, 2.471, 7.229], [10.185, 0.677, 1.094], [4.025, 9.969, 6.655], [7.716, 7.429, 4.865], [1.215, 1.464, 2.58], [5.933, 5.933, 3.329], [3.095, 6.616, 3.867], [9.819, 3.034, 2.857], [3.157, 0.161, 9.231], [4.852, 6.829, 6.175], [9.822, 9.239, 6.322], [5.972, 10.984, 10.384], [8.106, 4.372, 4.903], [10.489, 6.554, 5.224], [0.402, 1.557, 9.82], [5.576, 1.913, 8.564], [3.214, 11.178, 4.011]], "Ba": [[10.774, 4.18, 7.979], [0.491, 9.531, 3.345], [7.086, 0.184, 4.79], [3.763, 8.493, 9.824], [11.448, 1.22, 5.783], [3.055, 4.07, 8.861], [4.193, 3.127, 5.177]], "La": [[0.251, 10.113, 11.186], [4.394, 0.618, 1.345], [1.247, 8.537, 7.168], [1.136, 6.691, 10.771], [9.466, 7.84, 9.829], [6.859, 8.99, 7.645], [7.194, 2.997, 11.307], [10.557, 4.005, 11.489], [9.172, 0.31, 8.929], [6.711, 5.066, 8.088], [3.533, 4.307, 1.042], [9.294, 6.903, 1.861], [0.659, 5.058, 3.15], [6.162, 6.982, 0.042]], "O": [[8.077, 5.083, 0.111], [3.027, 10.376, 8.08], [7.185, 7.189, 3.214], [5.369, 5.581, 1.74], [1.617, 0.335, 10.044], [6.841, 11.167, 0.339], [2.034, 8.841, 0.206], [11.536, 2.632, 3.168], [0.726, 3.247, 10.034], [6.115, 9.39, 9.738], [8.431, 8.986, 5.248], [9.329, 10.138, 10.556], [6.61, 0.695, 9.34], [4.242, 11.274, 10.58], [4.735, 6.774, 4.398], [3.875, 1.542, 8.446], [8.762, 1.019, 6.646], [0.239, 0.285, 1.703], [10.62, 1.067, 10.941], [10.835, 7.898, 0.381], [10.616, 5.752, 10.006], [7.997, 8.335, 0.467], [6.481, 4.593, 4.317], [4.661, 5.337, 7.045], [5.682, 3.456, 9.498], [11.473, 5.169, 5.596], [8.487, 2.789, 8.941], [2.574, 2.121, 1.708], [10.542, 7.628, 6.591], [6.637, 7.069, 6.214], [10.957, 7.163, 3.64], [8.846, 6.028, 4.883], [3.052, 10.338, 2.433], [4.253, 8.229, 7.057], [10.03, 4.674, 2.26], [3.483, 5.912, 10.808], [0.422, 8.681, 9.312], [0.933, 5.017, 0.852], [11.245, 10.109, 5.816], [9.295, 2.156, 1.431], [9.104, 9.645, 7.868], [6.262, 2.381, 7.0], [4.67, 0.591, 3.791], [1.778, 0.655, 4.043], [8.824, 2.93, 4.235], [2.94, 10.036, 5.302], [5.634, 10.589, 6.504], [8.363, 4.091, 6.62], [7.314, 6.958, 9.16], [9.378, 10.772, 1.605], [2.138, 6.733, 5.333], [2.985, 4.915, 3.335], [5.265, 2.634, 0.799], [2.446, 7.622, 2.64], [1.442, 6.204, 7.947], [2.058, 3.77, 6.444], [4.718, 8.532, 0.788], [11.187, 1.369, 8.27]]}}, "run_times": ["melt and quench on the learned potential PET-MAD-S 1.6 (with VASP's single points, to correct its pressure), 6 runs (99 atoms): 3,265 to 5,814 s each on 4 vCPUs (Intel Xeon).", "r²SCAN+rVV10 relaxation in VASP, 6 runs (99 atoms): 350 to 1,451 s each on 16 vCPUs (AMD EPYC, Intel Xeon).", "r²SCAN response to a field in VASP, 4 runs (99 atoms): 1,360 to 2,567 s each on 16 vCPUs (AMD EPYC, Intel Xeon).", "r²SCAN+rVV10 force constants in VASP, 4 runs (99 atoms): 725 to 2,033 s each on 16 vCPUs (AMD EPYC, Intel Xeon).", "r²SCAN+rVV10 elastic constants in VASP, 6 runs (99 atoms): 1,333 to 1,733 s each on 16 vCPUs (AMD EPYC, Intel Xeon).", "HSE06 levels in VASP, 4 runs (99 atoms): 286 to 459 s each on 16 vCPUs (AMD EPYC).", "r²SCAN optical spectrum in VASP, 4 runs (99 atoms): 929 to 1,384 s each on 16 vCPUs (AMD EPYC)."]}